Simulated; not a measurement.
{"formula": "AgInSe2", "space_group": "Pna2_1", "property": "effective masses", "method": {"name": "r²SCAN+rVV10 without spin–orbit coupling or phonons, as the bare bands' conductivity masses, averaged over each edge's carriers at 300 K", "program": "The DFT code and BoltzTraP2 26.3.1"}, "notes": ["A carrier's mass is the harmonic mean over directions.", "The distance to the next band is the least at one k-point, among the states within 0.1 eV of the edge.", "Spin–orbit coupling on its heavy atoms can change the masses markedly.", "The remaining notes are on the crystal's structure and ground state.", "r²SCAN+rVV10 puts Cu's and Ag's filled d levels too high, so such a compound's gap is typically 0.6 to 1.1 eV too narrow, and can close."], "caution": "Some of these results are doubtful; see the notes after them.", "values": {"electron_mass_mₑ": 0.08, "electron_masses_by_direction_mₑ": {"along c": 0.076, "along a": 0.078, "along b": 0.086}, "electron_density_of_states_mass_mₑ": 0.072, "effective_density_of_conduction_states_at_300_K_per_cm3": 4.9e+17, "conduction_bottom_at": "Γ", "distance_to_the_next_conduction_band_eV": 1.28, "hole_mass_mₑ": 0.76, "hole_masses_by_direction_mₑ": {"along a": 0.39, "along b": 1.4, "along c": 1.6}, "hole_density_of_states_mass_mₑ": 0.98, "effective_density_of_valence_states_at_300_K_per_cm3": 2.4e+19, "valence_top_at": "Γ", "distance_to_the_next_valence_band_eV": 0.02}, "structure": {"cell": {"a": 7.324, "b": 8.603, "c": 7.016}, "sites": [["Ag", "4a", 0.092, 0.1224, 0], ["In", "4a", 0.0772, 0.6256, 0.0053], ["Se", "4a", 0.072, 0.626, 0.6342], ["Se", "4a", 0.0867, 0.1253, 0.6249]], "relaxed_in": "r²SCAN+rVV10", "starting_structure": "a calculated one from the Open Quantum Materials Database"}, "ground_state": {"method": "r²SCAN+rVV10", "program": "dft", "energy_above_hull_meV_per_atom": 0, "magnetic_order": "none"}, "notes_on_the_results": {"notes": ["The gap of these bands, 0.49 eV, is well under HSE06's with spin–orbit coupling, 0.99, so a light band's mass is probably too light."], "on_the_method": {"known_error": "These bands' gap is far from HSE06's, which our tests don't cover, and a light band's mass can then be off by a factor of two or more."}}, "run_times": {"this_property": ["r²SCAN+rVV10 single point with band energies, 6 runs (16 atoms, 54 k-points): from 19 s (bands at 30 k-points) to 78 s (bands at 320 k-points) on 16 vCPUs (AMD EPYC), summing to 4.7 min.", "BoltzTraP2, band interpolation and Boltzmann transport (16 atoms, 5 bands, 350 irreducible k-points): 11 s on 4 vCPUs (AMD EPYC).", "Together these used 76 vCPU-minutes."]}}